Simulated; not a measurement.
{"material": "amorphous Bi₅₃Ba₃₁Hf₁₆ oxide", "family": "optical oxide films and glasses", "design": {"base": "Bi", "second": "Ba", "second_percent": 31, "third": "Hf", "third_percent": 16, "fourth": null, "fourth_percent": 0}, "nominal_atomic_percent": {"Ba": 12.78, "Bi": 21.86, "Hf": 6.6, "O": 58.76}, "method": "The learned potential PET-MAD-S 1.6 cooled 6 melts of about 101 atoms (starting temperature 4000 to 4400 K) at 88 to 98 K/ps, with its pressure corrected to DFT's, to 45% of their starting temperature, and then to 300 K in a few ps. r²SCAN+rVV10 then relaxed each glass's atoms and volume at 0 K. Springs kept the hot anions from pairing. So fast a quench leaves more disorder than a real glass has, and the composition may really crystallise or unmix. VASP then calculated the cells in r²SCAN+rVV10 at one k-point, without spin. A cell counts as relaxed if no force is over 0.15 eV/Å. A learned potential proposes how the ions follow a strain or a field, and directions in which it slides are pinned. That can leave one cell's modulus a fifth too high. The moduli are Voigt's averages, an upper bound. Neighbours are counted within 1.32 times the cation's usual distance to its three nearest anions, and their means are over the cations. The mean bond length averages each kind of bond's median. The formation energy is from the elements' crystals and molecules, whose runs had their own cutoff and k-meshes, with no correction. The electrons' responses are plain r²SCAN's. ε∞ and the Born charges are from our DFT code, by perturbation theory on a 3×3×3 mesh, and the ions' part of κ from its r²SCAN+rVV10 forces at one k-point. For the charges and the ions' part, our DFT code first relaxed each cell's atoms and volume again, in r²SCAN+rVV10. ε∞, the other values and any relaxed structure shown are of the cells as VASP had relaxed them. The spectrum is VASP's, of independent electrons on a 2×2×2 mesh, with the empty bands raised by HSE06's shift. Tauc's line is fitted where α is 30,000 to 200,000 per cm, and no gap is given where it ends well below the cells' lowest transitions. The index is at 633 nm, from our DFT code's ε∞, with that spectrum's dispersion.", "check_against_measurements": {"summary": "Against measurements on dense films and bulk glasses of oxides and oxynitrides, this method's mean error, and its root-mean-square error in a change, were: density 1% low and 5% (45 cases); Young's modulus 18% low and 21% (29 cases); index 1% high and 3% (34 cases); dielectric constant κ 3% low and 37% (76 cases); Tauc gap 13% low and 23% (31 cases, and 1 with no value). Over amorphous materials of all sorts, they were 1% high and 2% for 50 bond lengths, and 1% high and 13% for 53 coordination numbers. No formation energy or thermal conductivity was compared. Those cases had ε∞, the Born charges and the forces from VASP, so the index and κ with our DFT code's haven't been compared with measurements.", "properties": {"density": {"bar": "met", "least_change_taken_as_resolved": "12%"}, "Young's modulus": {"bar": "missed, with an error in a change of 21% (23% among films), against a bar of 11% and 64% for predicting no change", "least_change_taken_as_resolved": "26%"}, "refractive index": {"bar": "missed, with an error in a change of 4.1% among films, against a bar of 3.5% and 19% for predicting no change", "least_change_taken_as_resolved": "7%"}, "dielectric constant κ": {"bar": "missed, with an error in a change of 37% (45% among films), against a bar of 15% and 90% for predicting no change", "least_change_taken_as_resolved": "57%"}, "Tauc gap": {"bar": "missed, with an error in a change of 23%, against a bar of 9% and 39% for predicting no change", "least_change_taken_as_resolved": "26%"}, "mean bond length": {"bar": "missed, with an error in a change of 2.7% among films, against a bar of 2% and 22% for predicting no change", "least_change_taken_as_resolved": "4%"}, "mean coordination number": {"bar": "missed, with an error in a change of 13% (15% among films), against a bar of 10% and 69% for predicting no change", "least_change_taken_as_resolved": "17%"}}}, "density_g_per_cm3": {"mean": 7.22, "standard_error": 0.066, "cells": 6}, "youngs_modulus_gpa": {"mean": 40.932, "standard_error": 2.084, "cells": 5}, "refractive_index": {"mean": 2.142, "standard_error": 0.018, "cells": 4}, "static_dielectric_constant": {"mean": 18.178, "standard_error": 0.923, "cells": 4}, "tauc_gap_ev": {"mean": 3.299, "standard_error": 0.083, "cells": 4}, "mean_coordination": {"mean": 5.237, "standard_error": 0.042, "cells": 6}, "mean_bond_length_angstrom": {"mean": 2.392, "standard_error": 0.006, "cells": 6}, "formation_energy_ev_per_atom": {"mean": -2.212, "standard_error": 0.012, "cells": 6}, "reuss_lower_bound_on_youngs_modulus_gpa": 37.383, "neighbours": {"Ba": {"O": {"number": 6.766, "median_distance_angstrom": 2.737}}, "Bi": {"O": {"number": 4.28, "median_distance_angstrom": 2.201}}, "Hf": {"O": {"number": 5.45, "median_distance_angstrom": 2.061}}, "O": {"Ba": {"number": 1.468, "median_distance_angstrom": 2.737}, "Bi": {"number": 1.592, "median_distance_angstrom": 2.201}, "Hf": {"number": 0.614, "median_distance_angstrom": 2.061}}}, "spectrum": {"note": "Near and below the gap it includes the defect states that so fast a quench leaves.", "photon_energy_ev": [2.3, 2.8, 3.3, 3.8, 4.3, 4.8, 5.3, 5.8, 6.3], "epsilon_2": [0.0, 0.0, 0.043, 0.474, 1.466, 2.708, 3.741, 4.39, 4.799]}, "notes_on_the_results": {"remarks": ["Cell 6 gave no elastic constants. They came out unstable, which this method's noise can cause.", "Cell 1's response to a field is kept, but is doubtful. Our DFT code's relaxation rearranged it, moving an atom by 1.7 Å, so the ions' part of its κ is of a different structure from its other values.", "HSE06's highest filled and lowest empty levels at Γ, which may be a defect's, lie 3.44, 3.25, 3.21, 3.50 eV apart in the cells. It puts the six levels on each side of the gap 0.73 eV further apart, on average, than r²SCAN does.", "The cells' own indices are 2.095, 2.142, 2.183, 2.146, and those cells' mean density is 7.292 g/cm³."]}, "run_times": ["r²SCAN response to a field in our DFT code, 8 runs (99 to 102 atoms): 47 to 61 s each on one H100.", "r²SCAN+rVV10 relaxation in our DFT code, 4 runs (99 to 102 atoms): 86 to 327 s each on 8 vCPUs (AMD EPYC, Intel Xeon).", "r²SCAN+rVV10 force constants in our DFT code, along moves proposed by the learned potential PET-MAD-S 1.6, 4 runs (99 to 102 atoms): 186 to 370 s each on 8 vCPUs (AMD EPYC, Intel Xeon)."]}